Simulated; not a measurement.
{"formula": "CuMg30ZnO32", "space_group": "P4/mmm", "property": "relaxed structure and formation energy", "method": {"name": "r²SCAN", "program": "dft", "known_error": "On oxides and halides in our tests, it missed measured formation enthalpies by 0.07 eV per atom and volumes by 1% on average. Its competing phases and elements may have used any of our builds. Put on one zero, their energies agreed within 0.13 meV per atom in nine of ten, but about one magnetic run in fifty ended in another state."}, "notes": ["A learned potential took the relaxation's first steps, and DFT finished it. No distortion of lower symmetry was looked for, except any that an order of spins or orbitals brings, so the crystal may be unstable against one.", "The hull is built from a list of measured and predicted phases of these elements, in the same method. Most of those were relaxed by a learned potential and then loosely by DFT, which in a few left the potential's cell as it was.", "In our tests the cohesive energies of 22 transition metals missed by 0.4 eV per atom on average, and a compound carries its elements' errors in proportion.", "A label such as Mg1 counts that element's sites, in the structure's order.", "The formation energy is relative to fcc Cu, hcp Mg, hcp Zn and O₂ molecules.", "r²SCAN can choose the wrong magnetic order, or give one to a crystal that really has none."], "caution": "Some of these results are doubtful; see the notes after them.", "structure": {"cell": {"a": 8.393, "c": 8.46}, "sites": [["Cu", "1a", 0, 0, 0], ["Mg", "1b", 0, 0, 0.5], ["Mg", "1d", 0.5, 0.5, 0.5], ["Mg", "2e", 0, 0.5, 0.5], ["Mg", "2f", 0, 0.5, 0], ["Mg", "4j", 0.2495, 0.2495, 0], ["Mg", "4k", 0.25, 0.25, 0.5], ["Mg", "8s", 0.2479, 0, 0.251], ["Mg", "8t", 0.2497, 0.5, 0.25], ["Zn", "1c", 0.5, 0.5, 0], ["O", "2g", 0, 0, 0.2626], ["O", "2h", 0.5, 0.5, 0.2524], ["O", "4i", 0, 0.5, 0.2485], ["O", "4l", 0.2469, 0, 0], ["O", "4m", 0.2523, 0, 0.5], ["O", "4n", 0.2465, 0.5, 0], ["O", "4o", 0.2501, 0.5, 0.5], ["O", "8r", 0.2501, 0.2501, 0.2492]], "relaxed_in": "r²SCAN", "before_relaxation": {"source": "a calculated one from the Materials Project", "space_group": "P4/mmm", "cell": {"a": 8.517, "c": 8.521}, "sites": [["Cu", "1a", 0, 0, 0], ["Mg", "1b", 0, 0, 0.5], ["Mg", "1d", 0.5, 0.5, 0.5], ["Mg", "2e", 0, 0.5, 0.5], ["Mg", "2f", 0, 0.5, 0], ["Mg", "4j", 0.2495, 0.2495, 0], ["Mg", "4k", 0.25, 0.25, 0.5], ["Mg", "8s", 0.2497, 0, 0.2493], ["Mg", "8t", 0.25, 0.5, 0.2499], ["Zn", "1c", 0.5, 0.5, 0], ["O", "2g", 0, 0, 0.2525], ["O", "2h", 0.5, 0.5, 0.2535], ["O", "4i", 0, 0.5, 0.2502], ["O", "4l", 0.2537, 0, 0], ["O", "4m", 0.2499, 0, 0.5], ["O", "4n", 0.2467, 0.5, 0], ["O", "4o", 0.2499, 0.5, 0.5], ["O", "8r", 0.25, 0.25, 0.2497]]}}, "values": {"formation_energy_eV_per_atom": -2.85, "energy_above_hull_meV_per_atom": 12, "cohesive_energy_eV_per_atom": 5.16, "band_gap_eV": 0.71, "density_g_per_cm3": 3.82, "volume_Å3_per_atom": 9.31, "magnetic_order": "ferromagnetic", "kind_of_order_is_decided_in_this_method": false, "net_moment_μB_per_formula_unit": 1.0, "dimensions_of_bonding": 3, "is_polar": false, "nearest_neighbours_Å": {"Mg–O": 2.01, "Cu–O": 2.07, "Zn–O": 2.13}, "neighbours": {"Cu": "6 O (4 at 2.07 and 2 at 2.22 Å) [CuO₆ octahedron]", "Mg1, Mg2, Mg3, Mg4, Mg5, Mg6, Mg7 and Mg8": "6 O at 2.01 to 2.13 Å [MgO₆ octahedron]", "Zn": "6 O (4 at 2.13 and 2 at 2.14 Å) [ZnO₆ octahedron]", "O1": "5 Mg (1 at 2.01 and 4 at 2.08 Å) and 1 Cu at 2.22 Å", "O2 and O6": "5 Mg at 2.07 to 2.11 Å and 1 Zn at 2.13 to 2.14 Å", "O3, O5, O7 and O8": "6 Mg at 2.08 to 2.13 Å", "O4": "1 Cu at 2.07 Å and 5 Mg (2 at 2.09 and 3 at 2.12 Å)"}, "shortest_distances_of_other_pairs_Å": {"Mg–Mg": 2.94, "Cu–Mg": 2.96, "Mg–Zn": 2.97}, "lowest_mixture_of_other_formulas": [{"formula": "MgO", "space_group": "Fm-3m", "share_of_atoms": 0.938, "formation_energy_eV_per_atom": -2.973, "structure_is_from": "the Materials Project"}, {"formula": "CuO", "space_group": "C2/c", "share_of_atoms": 0.031, "formation_energy_eV_per_atom": -0.771, "structure_is_from": "the Materials Project"}, {"formula": "ZnO", "space_group": "P6_3mc", "share_of_atoms": 0.031, "formation_energy_eV_per_atom": -1.636, "structure_is_from": "the Materials Project"}], "energy_above_that_mixture_meV_per_atom": 12}, "notes_on_the_results": {"notes": ["Through its 6 O, Cu shares edges with 12 Mg, and corners with 6 Mg. Through its 6 O, each Mg shares edges with 0 to 1 Cu, 10 to 12 Mg and 0 to 1 Zn, and corners with 0 to 2 Cu, 2 to 6 Mg (Mg–O–Mg 175 to 180°) and 0 to 2 Zn. Through its 6 O, Zn shares edges with 12 Mg, and corners with 6 Mg.", "The magnetic order is undecided, since the lowest states are too close to rank with confidence. The spins lie 8.4 Å or more apart and hardly couple, so they would be paramagnetic at all but the lowest temperatures.", "Whether the band gap is direct is left open, since the calculated cell is nearly 32 copies of a smaller one, whose bands it folds together.", "Without a U, the gap in r²SCAN of a compound with moments on an open d shell can be several times too narrow."]}, "run_times": {"relaxation_and_ground_state": ["The learned potential PET-MAD, first guess at the structure, which DFT may not use (64 atoms): 14 s on 4 vCPUs (Intel Xeon).", "r²SCAN single point, 13 runs: from 9 s (64 atoms, 3×3×3 k-mesh, spin-polarised) to 97 s (128 atoms, 48 k-points, spin-polarised) on 16 vCPUs, summing to 9.4 min.", "r²SCAN relaxation (64 atoms, 36 k-points, spin-polarised, 6 steps): 45 s on 16 vCPUs (Intel Xeon).", "r²SCAN single point with band energies, 2 runs (64 atoms, 96 k-points, spin-polarised): 83 s (bands at 47 k-points) and 2.1 min (bands at 32 k-points) on 16 vCPUs (Intel Xeon).", "Together these used 3.6 vCPU-hours."]}}